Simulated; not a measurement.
{"formula": "CoBO3", "space_group": "P-1", "property": "altermagnetism and spin splitting", "method": {"name": "r²SCAN+U (U = 2.3 eV on Co)", "program": "dft", "known_error": "Its classing of a given order agreed with a second analysis for all 137 antiferromagnets in our tests, so it is as sure as the calculated order and structure."}, "notes": ["These values belong to the calculated collinear order, which may well not be the real one, and another order would have others.", "The remaining notes are on the crystal's structure and ground state.", "In our tests on oxides, the gap in r²SCAN with a U missed measured ones by 0.5 eV on average, and was about as often too wide as too narrow.", "r²SCAN+U can choose the wrong magnetic order, or give one to a crystal that really has none."], "caution": "The crystal's structure or ground state is in some doubt; see the notes after the results.", "structure": {"cell": {"a": 4.795, "b": 5.232, "c": 5.464, "alpha": 88.87, "beta": 73.07, "gamma": 65.32}, "sites": [["Co", "2i", 0.0596, 0.3487, 0.239], ["B", "2i", 0.3796, 0.7094, 0.2422], ["O", "2i", 0.1914, 0.9798, 0.2137], ["O", "2i", 0.237, 0.5515, 0.3861], ["O", "2i", 0.2937, 0.4076, 0.8804]], "relaxed_in": "r²SCAN+U (U = 2.3 eV on Co)", "starting_structure": "a calculated one from the Alexandria database"}, "values": {"is_altermagnet": false, "largest_spin_moment_within_a_sphere_μB": 2.85}, "ground_state": {"method": "r²SCAN+U", "program": "dft", "energy_above_hull_meV_per_atom": 114, "magnetic_order": "antiferromagnetic", "kind_of_order_is_decided_in_this_method": false}, "notes_on_the_results": {"notes": ["In the calculated order, spins are parallel out to 3.07 Å, and opposed in all of the Co–Co pairs at 3.10 Å and in none at 4.37 Å. The real crystal's pattern can be another.", "It isn't an altermagnet, since a translation takes one spin's atoms to the other's, which makes the two spins' bands the same at every k-point. None of the orders that were searched is one.", "The remaining notes are on the crystal's structure and ground state.", "Another structure of this formula, one built by analogy with a form of FeBO₃, in space group R-3c, lies 64 meV per atom below the crystal."]}}